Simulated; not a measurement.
{"formula": "Li2PO2N", "space_group": "Cmc2_1", "property": "effective masses", "method": {"name": "r²SCAN without spin–orbit coupling or phonons, as the bare bands' conductivity masses, averaged over each edge's carriers at 300 K", "program": "The DFT code and BoltzTraP2 26.3.1"}, "notes": ["A carrier's mass is the harmonic mean over directions.", "The distance to the next band is the least at one k-point, among the states within 0.1 eV of the edge.", "Coordinates of k are in the reciprocal axes of the conventional cell.", "The remaining notes are on the crystal's structure and ground state.", "The gap in r²SCAN is typically 20 to 30% too narrow, by our tests."], "caution": "Some of these results are doubtful; see the notes after them.", "structure": {"cell": {"a": 9.015, "b": 5.385, "c": 4.701}, "sites": [["Li", "8b", 0.1663, 0.1585, 0], ["P", "4a", 0, 0.3448, 0.4982], ["O", "8b", 0.1397, 0.1932, 0.4161], ["N", "4a", 0, 0.385, 0.8425]], "relaxed_in": "r²SCAN", "starting_structure": "a calculated one from the Materials Project"}, "values": {"electron_mass_mₑ": 0.6, "electron_masses_by_direction_mₑ": {"along a": 0.57, "along b": 0.6, "along c": 0.63}, "electron_density_of_states_mass_mₑ": 0.59, "effective_density_of_conduction_states_at_300_K_per_cm3": 1.1e+19, "conduction_bottom_at": "Γ", "distance_to_the_next_conduction_band_eV": 0.99, "hole_mass_mₑ": 11, "hole_masses_by_direction_mₑ": {"along c": 7.4, "along b": 13, "along a": 16}, "hole_density_of_states_mass_mₑ": 15, "effective_density_of_valence_states_at_300_K_per_cm3": 1.4e+21, "valence_top_at": "near k = (0, 0, 0.29)", "distance_to_the_next_valence_band_eV": 0.0}, "ground_state": {"method": "r²SCAN", "program": "dft", "energy_above_hull_meV_per_atom": 0, "magnetic_order": "none"}, "notes_on_the_results": {"on_the_method": {"known_error": "We have no test on bands as narrow as its holes', whose masses depend strongly on the functional, and whose real carriers often hop as small polarons, while in our tests the electrons' masses of 12 semiconductors were 8% off HSE06's."}}, "run_times": {"this_property": ["r²SCAN single point with band energies, 3 runs (12 atoms, 96 k-points): from 4 s (bands at 1 k-point) to 12 s (bands at 92 k-points) on 4 vCPUs (Intel Xeon), summing to 22 s.", "r²SCAN single point with band energies, 4 runs (12 atoms, 96 k-points): from 6 s (bands at 251 k-points) to 13 s (bands at 320 k-points) on 16 vCPUs, summing to 41 s.", "BoltzTraP2, band interpolation and Boltzmann transport (12 atoms, 3 bands, 610 irreducible k-points): 30 s on 4 vCPUs (Intel Xeon).", "Together these used 14 vCPU-minutes."]}}